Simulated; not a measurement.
{"formula": "Sr3YIrO6", "space_group": "R-3c", "property": "large polarons", "method": {"name": "r²SCAN, by Fröhlich's model and Feynman's solution of it, from the band masses, the Born charges and the vibrations at Γ", "program": "dft", "known_error": "In our tests on six simple semiconductors and halides, the electrons' coupling lay within 20% of the value that follows from measurements in five (listed by Devreese, arXiv:cond-mat/0004497) and was half of it in CuCl (whose measured phonon we took from memory), and holes, edges of d or f bands and compounds of Pb, Bi or Po weren't tested."}, "notes": ["Spin–orbit coupling is left out. Where an edge is made of the levels of Ir, other than s levels, it can change that carrier's mass severalfold, and the other values change with the mass.", "Masses are in electron masses, at the polar phonons' energy from each band edge, and α is the Fröhlich coupling. The model leaves out short-range forces, which can trap a carrier whatever its α.", "Here k is in the reciprocal vectors of the cell that is given.", "The remaining notes are on the crystal's structure and ground state.", "In our tests on compounds of Rh, Ir, Pd, Pt or Au with oxygen or a halogen, the gap in r²SCAN was typically 30 to 50% narrower than HSE06's, which may itself be too wide.", "With spin–orbit coupling a gap in r²SCAN is usually too narrow, so it needn't be nearer the real one than the gap without."], "structure": {"cell": {"a": 9.774, "c": 11.408}, "sites": [["Sr", "18e", 0.369, 0, 0.25], ["Y", "6a", 0, 0, 0.25], ["Ir", "6b", 0, 0, 0], ["O", "36f", 0.0224, 0.1793, 0.3869]], "relaxed_in": "r²SCAN", "starting_structure": "a guess, made by putting other elements into another crystal's structure, and relaxing or resizing it with learned potentials"}, "values": {"electron_frohlich_coupling": 3.64, "electron_polaron_binding_meV": 187, "electron_polaron_mass_m_e": 4.2, "hole_frohlich_coupling": 4.9, "hole_polaron_binding_meV": 264, "hole_polaron_mass_m_e": null, "mean_longitudinal_polar_phonon_meV": 50}, "ground_state": {"method": "r²SCAN", "program": "dft", "energy_above_hull_meV_per_atom": 0, "magnetic_order": "none"}, "notes_on_the_results": {"notes": ["ε∞ is 4.45 and ε₀ is 13.4, and 1/ε∞ − 1/ε₀, as a mean over directions, is 0.151. The longitudinal polar modes that screen most lie between 24 and 74 meV. One mean stands for them only roughly.", "Electrons, at a point near k = (0.24, 0.1, 0): the conductivity mass is 1.3, and α uses ⟨√m⟩² = 1.9. Summed over the polar modes, α is 3.64, and with a mean phonon of 49 meV the length √(ħ/2mω) is 6.4 Å. The polaron is bound by 187 meV, and its mass is 4.2. With the band's anisotropy, the coupling adds to the polaron's mass, to first order, as α = 5.06 would in a round band. By direction and band, the masses run from about 0.53 to 7.0 or more, so one mass stands for them only roughly. The band is no ellipsoid, and by a rough estimate its warping could change the polaron's mass by a tenth to a fifth.", "Holes, at the zone-boundary point k = (0.5, 0.5, 0): the conductivity mass is 4.2, and α uses ⟨√m⟩² = 3.7. Summed over the polar modes, α is 4.90, and with a mean phonon of 50 meV the length √(ħ/2mω) is 4.5 Å. The polaron is bound by 264 meV, and its mass is 20. With the band's anisotropy, the coupling adds to the polaron's mass, to first order, as α = 5.81 would in a round band. By direction and band, the masses run from about 2.3 to 14 or more, so one mass stands for them only roughly. The polaron's mass counts as no value, since at so strong a coupling it rises steeply with any error in α, and the carrier may trap itself. Another valley at Γ, 0.08 eV further from the gap, is left out.", "Each band within 0.12 eV of an edge is calculated out to 0.4 Å⁻¹ from it, and interpolated smoothly between the calculated directions. The conductivity mass is from the carriers' mean squared speed in those bands, by Boltzmann's weights. Their kT is set to two fifths of the phonons' energy, so that a parabolic band's current would be carried at that energy.", "For the coupling and the range of masses, a band is taken as a parabola in each direction, which understates α and the polaron's mass where it flattens further out. Where it doesn't reach the phonons' energy, the parabola is fitted where it comes nearest to that, and is rough. In the coupling, a split-off band counts by its Boltzmann factor at 300 K, or is left out if it's over 0.04 eV away and flat in some direction. A polaron's mass is the conductivity mass times the factor that Feynman's whole solution gives for the ellipsoid that best fits its band."]}, "run_times": {"this_property": ["r²SCAN DFPT Γ-point phonons, permittivity and Born charges with their ground state (22 atoms, 54 k-points, further k-points of its own for the field's response): 50 s on 16 vCPUs (AMD EPYC).", "r²SCAN single point with band energies, 2 runs (22 atoms, 32 k-points): 17 s (bands at 105 k-points) and 26 s (bands at 393 k-points) on 16 vCPUs (AMD EPYC).", "r²SCAN single point with band energies, 3 runs (22 atoms, 32 k-points): from 11 s (bands at 1 k-point) to 11 s (bands at 3 k-points) on 4 vCPUs (AMD EPYC), summing to 33 s.", "r²SCAN single point with band energies (22 atoms, 32 k-points, bands at 393 k-points): 30 s on 16 vCPUs (Intel Xeon).", "Together these used 35 vCPU-minutes."]}}